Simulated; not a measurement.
{"subject": "Diffusion of one W adatom on Si(100)-(2×1), with one H on each dimer atom", "series": ["Adatoms on Si(100)-(2×1), with one H on each dimer atom, in which the adatom changes"], "substrate": "The cell has H₂₄Si₅₆ and one adatom, in 10.87 × 10.87 Å at 90°, and is 25.8 Å high. The slab was cut from the bulk crystal, with 7 atomic layers and an H-capped back. The lowest 2 layers and their H are held. Its lattice constants are r²SCAN+rVV10's. This is the flat monohydride, whereas a wafer that was last cleaned in HF is rougher and richer in H. The clean slab was relaxed in each semilocal method, also from one random shake, which found nothing lower by over 0.02 eV.", "method": {"r²SCAN+rVV10": "Plane-wave PAW in the DFT code, with a cutoff of 510 eV (the middle of a smooth one), 2 × 2 k-points shifted off Γ, Gaussian smearing of 0.01 eV extrapolated to zero, and a dipole correction. Spin is collinear, with a free moment. Each site and saddle is converged to 0.03 eV/Å on DFT's own forces, and each saddle's DFT curvature along its path is negative or nearly zero, unless a doubt says otherwise. Forces had an SCF tolerance of 1e-6 eV an atom, which is looser than the default. Each energy had the default, and the program's search for lower electronic states.", "rev-vdW-DF2": "Converged in the same way in the same cell, with a cutoff of 510 eV. Its points began at r²SCAN+rVV10's, and it had no search of its own for other sites or paths.", "PBEsol": "Converged in the same way in the same cell, with a cutoff of 510 eV. Its points began at r²SCAN+rVV10's, and it had no search of its own for other sites or paths.", "HSE06+D3(BJ)": "Single points on r²SCAN+rVV10's structures, at 510 eV, with the search for lower electronic states. D3 has its published weights, under which its coefficients can jump along a path, so the barriers are HSE06's without it. Only each route's highest saddle was repeated.", "search": "The learned potential PET-MAD-S v1.6.0, corrected to this case's 285 r²SCAN+rVV10 points, proposed the structures. From 15 unlike places it found 38 sites and traced 89 paths between sites. Exchange with the surface's atoms isn't covered. Every energy here is DFT's, but which sites a saddle joins, and the stability of each point in other directions, rest on that corrected potential. Two uncorrected potentials also relaxed starts on and between the surface's caps. DFT tried 3 proposals of theirs, which gave no site under the lowest until then. Routes that stop at a minimum beneath the surface weren't sought.", "left_out": "The energies have no zero-point or thermal part, and no spin–orbit coupling. The cell is neutral, and the surface has no defects but those named."}, "known_errors": ["Against 87 measured barriers on flat faces, mostly of metals, r²SCAN+rVV10's median error is 26% (0.08 eV), more often too high than too low, which misses our mark of 20%. Between cases that share an adatom or a substrate and differ by over 0.1 eV, it has the right order in 169 of 186 pairs, with a mean error of 47% of the mean difference. The measurements have errors too, and those of different laboratories sometimes differ severalfold. Only 9 of them aren't on metals (Ge(001), Si(001), TiO2(110), graphene), and there the median error is 31% (0.09 eV), or 26% in PBEsol.", "Against 26 measured adsorption energies of metal atoms, nearly all on metals, r²SCAN+rVV10's median error is 26% (0.53 eV; always guessing the measured median gives 15%), and it binds too strongly in 21. That misses our mark of 10%.", "A harder search from other starts, begun on another potential, was made for 19 random cases of this sort (4 slower ones, on the less symmetric faces above all, had not ended, and may do worse). It changed 1 of 18 barriers by over 0.03 eV (+0.12 eV), and 3 more had a value in only one of the searches. Rearranged structures are only met by chance, and it met one over 0.1 eV below the usual search's lowest in 4 of those cases. In one its lowest site was 0.1 eV (3%) lower.", "Thicker or wider slabs of this sort weren't tried with an adatom."], "meanings": "An adsorption energy is from the clean slab and the free atom, and is negative where the atom binds. A barrier for hopping is the highest saddle on the lowest route that was found from the adatom's lowest site to a copy of it, less that site's energy. A structure counts as rearranged, and not as a site, if an atom of the slab has left its place, or if the adatom lies over 2 Å below where it would touch the slab from above (by covalent radii). Hydrogen isn't counted in that height, and at a site the hydrogens may have turned, and one may have left its atom, by up to 4.2 Å.", "doubts": ["Some of these results are doubtful; see the notes after them."], "energies_eV": {"barrier for hopping, in the easiest direction": {"r²SCAN+rVV10": 1.12, "rev-vdW-DF2": 1.114, "PBEsol": 1.207, "HSE06": 1.182}, "adsorption energy": {"r²SCAN+rVV10": -3.713, "rev-vdW-DF2": -4.34, "PBEsol": -5.016, "HSE06+D3(BJ)": -3.635}, "adsorption energy in the rearranged structure": {"r²SCAN+rVV10": -4.904}}, "not_found": ["r²SCAN+rVV10 has no barrier for hopping in any other direction, as its search ended at its limit of paths or time with no route for that."], "agreement_between_methods": ["The barrier for hopping spans 0.093 eV among these 4 methods, or 8% of their mean size.", "The adsorption energy spans 1.381 eV among these 4 methods, or 33% of their mean size.", "They agree on the sign of each energy that more than one of them gives."], "routes_in_r²SCAN+rVV10": {"barrier for hopping, in the easiest direction": "The route runs along the dimer rows. On the corrected potential the route has 3 moves, of 0.2, 0.1 and 3.6 Å, and advances by (2.7, 2.7) Å. A move of under 0.3 Å is the surface's own rearrangement, such as a dimer's flip."}, "sites_and_saddles_in_r²SCAN+rVV10": {"lowest site": {"nearest_neighbours_A": "1 H at 1.72, 1 Si at 2.38, 1 Si at 2.40, 1 Si at 2.44, 1 Si at 2.47, 1 Si at 2.50, 1 Si at 2.67, 1 Si at 2.73", "height_over_the_clean_slab's_outermost_atom_A": -1.34, "most_displaced_atom_of_the_slab": "H, by 2.85 Å, with its neighbours 1 W at 1.72 Å", "adatom's_Hirshfeld_moment_muB": 0.0, "highest_filled_and_lowest_empty_level_at_the_sampled_k_points_from_the_vacuum_eV": {"r²SCAN+rVV10": [-4.89, -4.19], "HSE06+D3(BJ)": [-5.05, -3.95]}, "atoms_around_the_adatom_A": "W 0.00 0.00 0.00; H 0.15 0.42 1.66; Si -0.25 -2.37 -0.15; Si 1.39 -1.40 -1.36; Si -2.43 0.09 0.19; Si 2.25 0.96 0.35; Si -1.23 1.66 -1.41; Si 0.43 2.64 0.03; Si 0.06 0.21 -2.72; H 2.80 1.28 1.70; H -0.17 3.30 1.22; H -3.31 1.06 0.94"}, "saddle of the hop in the easiest direction": {"energy_over_the_lowest_site_eV": 1.12, "nearest_neighbours_A": "1 H at 1.69, 1 H at 1.87, 1 Si at 2.39, 1 Si at 2.51, 1 Si at 2.55, 1 Si at 2.64, 1 Si at 2.65", "height_over_the_clean_slab's_outermost_atom_A": -1.51, "most_displaced_atom_of_the_slab": "H, by 2.34 Å, with its neighbours 1 W at 1.69 Å", "adatom's_Bader_charge_e": 0.56, "adatom's_Hirshfeld_moment_muB": 1.16, "cell's_moment_muB": 2.0, "highest_filled_and_lowest_empty_level_at_the_sampled_k_points_from_the_vacuum_eV": {"r²SCAN+rVV10": [-4.71, -4.11], "HSE06+D3(BJ)": [-4.89, -3.93]}, "adatom's_rough_share_of_the_motion_along_the_path": 0.43, "atoms_around_the_adatom_A": "W 0.00 0.00 0.00; H -0.88 -0.40 1.39; H 1.31 -0.33 1.29; Si -0.83 2.20 0.37; Si 0.70 -2.16 -1.08; Si -2.20 0.75 -1.04; Si -0.70 -0.61 -2.47; Si 2.38 -1.10 0.33; Si -1.24 -2.85 0.11; Si -2.99 -1.15 0.10; Si 3.19 0.69 -1.05; Si 0.60 3.35 -1.10; H -0.94 -3.23 1.52; Si 1.91 2.02 -2.53; H -3.34 -0.85 1.52; Si 0.60 0.70 -3.90"}, "other site 1": {"energy_over_the_lowest_site_eV": 0.04, "nearest_neighbours_A": "1 H at 1.71, 1 Si at 2.31, 1 Si at 2.44, 1 Si at 2.48, 1 Si at 2.53, 2 Si at 2.57, 1 Si at 2.75", "height_over_the_clean_slab's_outermost_atom_A": -1.31, "most_displaced_atom_of_the_slab": "H, by 2.90 Å, with its neighbours 1 W at 1.71 Å", "adatom's_Bader_charge_e": 0.44, "adatom's_Hirshfeld_moment_muB": 0.0, "highest_filled_and_lowest_empty_level_at_the_sampled_k_points_from_the_vacuum_eV": {"r²SCAN+rVV10": [-5.31, -4.38]}, "atoms_around_the_adatom_A": "W 0.00 0.00 0.00; H 0.26 0.32 1.66; Si -0.43 -2.26 -0.20; Si 1.56 -1.27 -1.39; Si -2.48 -0.01 0.08; Si -1.36 1.52 -1.49; Si 2.56 0.23 0.13; Si 0.08 2.57 0.05; Si 0.04 0.08 -2.75; H -3.38 0.92 0.84; H -0.75 3.39 1.00; H 3.40 -0.42 1.18"}, "other site 2": {"energy_over_the_lowest_site_eV": 0.135, "nearest_neighbours_A": "1 H at 1.81, 1 Si at 2.35, 1 Si at 2.37, 1 Si at 2.48, 1 Si at 2.51, 1 Si at 2.61, 1 Si at 2.64, 1 Si at 2.65", "height_over_the_clean_slab's_outermost_atom_A": -1.4, "most_displaced_atom_of_the_slab": "H, by 3.42 Å, with its neighbours 1 Si at 1.70, 1 W at 1.81 Å", "adatom's_Hirshfeld_moment_muB": 0.0, "highest_filled_and_lowest_empty_level_at_the_sampled_k_points_from_the_vacuum_eV": {"r²SCAN+rVV10": [-4.87, -4.06]}, "atoms_around_the_adatom_A": "W 0.00 0.00 0.00; H 1.42 0.33 1.07; Si -0.92 -2.14 0.28; Si 1.34 -1.45 -1.31; Si -1.59 1.32 -1.36; Si -0.14 2.50 0.20; Si -2.58 -0.37 0.08; Si 2.64 -0.05 -0.05; Si -0.12 0.03 -2.65; H -3.26 0.29 1.24; H 3.43 -0.73 1.01; H -1.23 3.36 0.77"}, "other site 3": {"energy_over_the_lowest_site_eV": 0.382, "nearest_neighbours_A": "1 H at 1.70, 1 H at 1.93, 1 Si at 2.36, 1 Si at 2.37, 1 Si at 2.53, 1 Si at 2.55, 1 Si at 2.61, 1 Si at 2.65", "height_over_the_clean_slab's_outermost_atom_A": -1.0, "most_displaced_atom_of_the_slab": "H, by 2.74 Å, with its neighbours 1 W at 1.70 Å", "adatom's_Bader_charge_e": 0.59, "adatom's_Hirshfeld_moment_muB": 0.0, "highest_filled_and_lowest_empty_level_at_the_sampled_k_points_from_the_vacuum_eV": {"r²SCAN+rVV10": [-4.97, -4.07]}, "atoms_around_the_adatom_A": "W 0.00 0.00 0.00; H -0.14 0.07 1.69; H 1.77 -0.02 0.78; Si 2.20 0.42 -0.75; Si -0.47 -2.29 -0.36; Si -2.52 -0.02 -0.23; Si -0.10 2.54 -0.20; Si 1.21 -1.41 -1.85; Si -1.38 1.35 -1.82; Si -0.06 -0.01 -3.21; H -3.42 0.97 0.45; H -1.15 3.45 0.39"}, "rearranged structure": {"energy_over_the_lowest_site_eV": -1.192, "place": "beneath the surface", "nearest_neighbours_A": "2 Si at 2.34, 2 Si at 2.39, 1 Si at 2.71, 4 Si at 2.72", "height_over_the_clean_slab's_outermost_atom_A": -2.79, "most_displaced_atom_of_the_slab": "Si, by 0.59 Å", "adatom's_Hirshfeld_moment_muB": 0.0, "highest_filled_and_lowest_empty_level_at_the_sampled_k_points_from_the_vacuum_eV": {"r²SCAN+rVV10": [-4.44, -3.85]}, "atoms_around_the_adatom_A": "W 0.00 0.00 0.00; Si 1.37 1.37 -1.31; Si -1.37 -1.37 -1.31; Si 1.22 -1.23 1.65; Si -1.23 1.22 1.65; Si 0.00 0.00 -2.71; Si -0.06 2.70 0.30; Si 2.70 -0.06 0.30; Si 0.06 -2.71 0.30; Si -2.71 0.06 0.30; H 1.38 -1.38 3.12; H -1.39 1.38 3.12"}}, "clean_surface": {"band_edges_on_a_Γ_centred_2x2_mesh_from_the_vacuum_eV": {"r²SCAN+rVV10": [-5.19, -3.77], "HSE06+D3(BJ)": [-5.43, -3.59]}, "the_same_at_the_k_points_of_the_adatom's_runs,_which_can_miss_the_edges": {"r²SCAN+rVV10": [-5.24, -3.56], "HSE06+D3(BJ)": [-5.49, -3.37]}}, "free_atom": {"moment_muB": {"r²SCAN+rVV10": 6.0, "rev-vdW-DF2": 6.0, "PBEsol": 6.0, "HSE06+D3(BJ)": 6.0}, "note": "Each is that method's lowest state, while the real atom has 4 unpaired electrons (by ASE's table)."}, "notes_on_the_results": {"doubts": ["The search in r²SCAN+rVV10 stopped at its limit of paths or time, with rival routes untraced, so a barrier may be too high, and the direction that is called the easiest is only the easiest that was found.", "The search met a structure in which the atom has gone beneath the surface, or displaced or reacted with its atoms, and which is 1.19 eV lower in r²SCAN+rVV10. So any barriers are those of a metastable adatom, and the barrier to that structure, which wasn't calculated, may be lower.", "In r²SCAN+rVV10 a path between sites that is lower than the hop leads down into a rearranged structure, on the corrected potential. It wasn't counted as a hop, so the atom may well sink or react before it hops, and no rates are given.", "At the lowest site the atom lies within the top layers, with six or more of their atoms around it, so it is no ordinary adatom.", "At the lowest site one Si–H bond has gone from 1.49 to 3.35 Å, with that H 1.72 Å from the adatom. So the adsorption energy includes a partial or whole reaction with the surface, and a hop may break and remake such bonds. Routes on which the atom carries that H away weren't counted, and may be far easier.", "In r²SCAN+rVV10, rev-vdW-DF2, PBEsol and HSE06+D3(BJ) the spin differs between a site and its saddle. The barrier assumes that it changes freely, and a crossing of the two states elsewhere on the path could lie higher."]}, "run_times": ["r²SCAN+rVV10 relaxation of a clean slab (80 atoms): 49 s on 16 vCPUs (AMD EPYC).", "search for sites and paths on the learned potential PET-MAD-S v1.6.0 (81 atoms): 5,985 s on 8 vCPUs (AMD EPYC).", "r²SCAN+rVV10 single points that steer the search in the DFT code, 79 runs (81 atoms): 42 to 597 s each on 16 vCPUs (AMD EPYC, AMD EPYC 9755, Intel Xeon, Intel Xeon 6975P-C).", "search for sites and paths on the learned potential PET-MAD-S v1.6.0, corrected to the DFT points so far, 10 runs (81 atoms): 2,753 to 7,129 s each on 16 vCPUs (AMD EPYC, Intel Xeon).", "r²SCAN+rVV10 points that settle a minimum, and its search for lower states, in the DFT code, 6 runs (81 atoms): 242 to 874 s each on 16 vCPUs (AMD EPYC, AMD EPYC 9755, Intel Xeon).", "r²SCAN+rVV10 points that settle a saddle, and its search for lower states, in the DFT code, 14 runs (81 atoms): 113 to 1,277 s each on 16 vCPUs (AMD EPYC, AMD EPYC 9755, Intel Xeon).", "search for sites between the caps, on the learned potential PET-MAD-S v1.6.0 (81 atoms): 133 s on 16 vCPUs (AMD EPYC).", "search for sites between the caps, on the learned potential PET-OMat-S v1.0.0 (81 atoms): 132 s on 16 vCPUs (AMD EPYC).", "r²SCAN+rVV10 single point of a clean slab, with the search for lower states, in the DFT code (80 atoms): 44 s on 16 vCPUs (AMD EPYC).", "r²SCAN+rVV10 states of a free atom in the DFT code (1 atoms): 32 s on 8 vCPUs (AMD EPYC).", "r²SCAN+rVV10 single point of a clean slab, for its band edges, in the DFT code (80 atoms): 6 s on one H200.", "rev-vdW-DF2 relaxation of a clean slab, 2 runs (80 atoms): 25 to 51 s each on 16 vCPUs (AMD EPYC).", "rev-vdW-DF2 single point of a clean slab, with the search for lower states, in the DFT code (80 atoms): 38 s on 16 vCPUs (AMD EPYC).", "rev-vdW-DF2 states of a free atom in the DFT code (1 atoms): 27 s on 8 vCPUs (AMD EPYC).", "rev-vdW-DF2 points that settle a saddle, and its search for lower states, in the DFT code (81 atoms): 690 s on 16 vCPUs (Intel Xeon).", "rev-vdW-DF2 points that settle a minimum, and its search for lower states, in the DFT code, 3 runs (81 atoms): 102 to 385 s each on 16 vCPUs (AMD EPYC, Intel Xeon).", "PBEsol relaxation of a clean slab, 2 runs (80 atoms): 16 to 35 s each on 16 vCPUs (AMD EPYC).", "PBEsol single point of a clean slab, with the search for lower states, in the DFT code (80 atoms): 31 s on 16 vCPUs (AMD EPYC).", "PBEsol states of a free atom in the DFT code (1 atoms): 14 s on 8 vCPUs (AMD EPYC).", "PBEsol points that settle a saddle, and its search for lower states, in the DFT code (81 atoms): 332 s on 16 vCPUs (Intel Xeon).", "PBEsol points that settle a minimum, and its search for lower states, in the DFT code, 3 runs (81 atoms): 80 to 334 s each on 16 vCPUs (AMD EPYC, Intel Xeon).", "HSE06+D3(BJ) single point of a clean slab, with the search for lower states, in the DFT code (80 atoms): 23 s on one H200.", "HSE06+D3(BJ) states of a free atom in the DFT code (1 atoms): 36 s on 8 vCPUs (AMD EPYC).", "HSE06+D3(BJ) single point of a clean slab, for its band edges, in the DFT code (80 atoms): 9 s on one H200.", "HSE06+D3(BJ) single points, with the search for lower states, in the DFT code (81 atoms): 48 s on one H100."]}